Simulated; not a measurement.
{"formula": "MgNiO2", "space_group": "I4_1/amd", "property": "band gap and magnetic moments under pressure", "method": {"name": "r²SCAN+U (U = 2.4 eV on Ni), from cells of slightly less and more volume with the shape and atoms relaxed, at 0 K", "program": "dft", "known_error": "In our tests of r²SCAN on nine mostly stiff crystals without moments, the gap's dE/d ln V was on average 1.0 eV from the measured one and its dE/dP 7 meV per GPa, though a soft crystal's error per GPa can be many times that, and those tests say nothing of a magnet's slopes."}, "notes": ["The remaining notes are on the crystal's structure and ground state.", "In our tests on oxides of divalent Mn or Ni, the gap in r²SCAN with a U was mostly too narrow, by up to 1.8 eV.", "r²SCAN+U can choose the wrong magnetic order, or give one to a crystal that really has none."], "structure": {"origin_choice": 2, "cell": {"a": 4.191, "c": 8.371}, "sites": [["Mg", "4a", 0, 0.75, 0.125], ["Ni", "4b", 0, 0.25, 0.375], ["O", "8e", 0, 0.25, 0.1244]], "relaxed_in": "r²SCAN+U (U = 2.4 eV on Ni)", "starting_structure": "a calculated one from the Alexandria database"}, "values": {"gap_slope_with_pressure_meV_per_GPa": 7.3, "gap_slope_with_log_volume_eV": -1.38, "least_direct_gap_slope_with_log_volume_eV": -1.8, "log_moment_slope_with_log_volume": 0.08, "hydrostatic_bulk_modulus_GPa": 189}, "ground_state": {"method": "r²SCAN+U", "program": "dft", "energy_above_hull_meV_per_atom": 0, "band_gap_eV": 3.85, "magnetic_order": "antiferromagnetic"}, "notes_on_the_results": {"notes": ["With 2% less and more volume (steps of 0.02 in ln V), and the shape and atoms relaxed, in the same magnetic order, the pressure changes by +3.94 and −3.62 GPa, which is a bulk modulus of 189 GPa. Each 1% of volume changes a by 0.33% and c by 0.33%.", "The r²SCAN+U gap changes by +26 meV when squeezed and by −29 meV when stretched, so dE/d ln V is −1.38 eV and dE/dP is 7.3 meV per GPa.", "The least direct gap changes by +35 meV when squeezed and by −37 meV when stretched, so its dE/d ln V is −1.80 eV and its dE/dP is 9.6 meV per GPa.", "The integral of the spin density's size, which is 0.47 μB per atom, changes by −0.17% when squeezed and by +0.16% when stretched, so d ln m/d ln V is 0.08."]}, "run_times": {"this_property": ["r²SCAN+U relaxation in a fixed cell, 7 runs (16 atoms, 280 k-points, spin-polarised): from 12 s (1 step) to 32 s (3 steps) on 16 vCPUs, summing to 2.3 min.", "r²SCAN+U single point with band energies, 3 runs (16 atoms, 280 k-points, bands at 49 k-points, spin-polarised): 10 to 15 s each on 16 vCPUs (AMD EPYC), summing to 36 s.", "Together these used 46 vCPU-minutes."]}}